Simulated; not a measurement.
{"formula": "Y2Ru5B4", "space_group": "Fmmm", "property": "optical response and colour of a metal", "method": {"name": "r²SCAN", "program": "dft", "known_error": "In our tests on 21 metals, its reflectance near 633 nm missed the measured one by 4 percentage points in the median, but by 19 to 28 in copper, TiN and AuAl₂, and in an earlier test by 38 in VN."}, "notes": ["The spectrum is that of independent particles, without local fields or spin–orbit coupling. The free electrons' damping isn't calculated, but taken as 0.1 eV. The transitions between bands are smeared by 0.1 eV, and their lifetimes, which would smooth peaks and dips, are left out.", "A reflectance is a flat surface's at normal incidence, and the colour is that of its mirror reflection in daylight. They and ε are means over polarisations. The film is free-standing and has that mean ε, and the sunlight is AM1.5G. The sphere is far smaller than the wavelength, and a value for a range is a mean over photon energy.", "The lowest plasmon is taken as the first energy at which ε₁ rises through zero with an ε₂ under 2, or under 5 if that zero is sharp. The strongest peak of energy loss can lie far higher. Over 8 eV ε₁ often grazes zero, so the plasmon can be many eV wide, and another zero could have counted. Its energy hasn't been tested against measurement."], "values": {"unscreened_plasma_energy_of_free_electrons_eV": 3.24, "least_unscreened_plasma_energy_over_polarisations_eV": 2.71, "polarisation_of_plasmon_and_onset": "along c", "lowest_plasmon_eV": 19.66, "interband_onset_eV": null, "reflectance_percent": {"450 nm": 43, "550 nm": 42, "633 nm": 45, "650 nm": 47}, "permittivity_at_633_nm": {"ε1": 0.33, "ε2": 12}, "interband_ε2": {"0.5 eV": 83, "0.75 eV": 67, "1 eV": 45, "1.25 eV": 25, "1.5 eV": 16, "2 eV": 12, "3 eV": 13, "5 eV": 8.2}, "colour_CIELAB": {"L*": 72, "a*": 1, "b*": 0, "C*": 1}, "sunlight_absorbed_by_an_opaque_piece_percent": 43, "daylight_through_a_10_nm_film_percent": 34, "width_of_hyperbolic_range_eV": 0.0, "absorption_of_a_small_sphere_in_water_um2_per_um3": {"400 to 700 nm": 17, "700 to 1350 nm": 6.4}, "mean_interband_ε2_from_800_to_2500_nm": 45}, "structure": {"cell": {"a": 5.493, "b": 9.487, "c": 11.521}, "sites": [["Y", "8i", 0, 0, 0.3591], ["Ru", "4a", 0, 0, 0], ["Ru", "8e", 0.25, 0.25, 0], ["Ru", "8f", 0.25, 0.25, 0.25], ["B", "16m", 0, 0.1651, 0.1314]], "relaxed_in": "r²SCAN", "starting_structure": "a calculated one from the Alexandria database"}, "ground_state": {"method": "r²SCAN", "program": "dft", "energy_above_hull_meV_per_atom": 24, "magnetic_order": "none"}, "notes_on_the_results": {"notes": ["The free electrons' plasma energy is 3.24 eV (2.9 along a, 2.7 along b and 4.0 along c). The plasmon is given for light polarised along c, where the crystal conducts best. That polarisation's ε₁ first rises through zero at 1.81 eV, but with an ε₂ of 14 that is too damped to count as a plasmon. The lowest zero that is sharp, or has little loss, is the plasmon at 19.66 eV.", "For light polarised along c, the ε₂ of the transitions between bands is already over 1 at 0.3 eV, the lowest energy that is looked at, so no onset is given. A clear window, in which it stays under 1 just above the plasmon, is looked for only where the plasmon lies under 5 eV.", "At 633 nm, by axis, ε is −0.66 + 11i along a, −0.87 + 12i along b and 2.5 + 14i along c. Depending on the polarisation, it reflects 45% along a, 47% along b and 45% along c, a contrast of 2 points.", "The absorption of a small sphere of it in water has no strong, clear peak between 0.5 and 5 eV, but rises to 47 μm² per μm³ by 5 eV. The sphere's plasmon needs ε₁ near −3.5 and a small ε₂.", "From 5.69 eV to 7.91 eV, ε₁ is negative for one polarisation and positive for another, and that is the widest of several such stretches. But to count as hyperbolic it has to be larger in size than ε₂ in both, and no such range is 0.05 eV wide. Within that stretch it comes nearest at 6.44 eV, where ε is −0.39 + 6.6i along a, 1.6 + 6.9i along b and −1.4 + 8.7i along c."]}, "run_times": {"this_property": ["r²SCAN single point with independent-particle optics (11 atoms, 384 k-points, 192-point k-mesh for the optics, 141 bands, k·p interpolation between the k-points): 1.7 min on 4 vCPUs (AMD EPYC)."]}}